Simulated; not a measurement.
{"formula": "HfTiZn6", "space_group": "P-6m2", "property": "orbital make-up of the electronic states", "method": {"name": "r²SCAN, with Löwdin's projections of the states", "program": "our DFT code", "known_error": "In our tests on 61 crystals, our DFT code and VASP agreed within 0.05 eV on a centre and 1 point on a share nine times in ten, but another choice of orbitals often changes a share by 10 to 60% of itself, and typically moves a centre by 0.1 eV, or by 0.3 for an early metal's d and 0.7 for a metal's p."}, "notes": ["Our DFT code projects the states on free atoms' orbitals, made orthogonal by Löwdin's method, and our own script averages over energy, so counts and shares are approximate.", "A shell's centre is the mean energy of the middle 80% of its filled states, over all its element's atoms, and its marks are the means around their 10% and 90% points. Its count includes its share of the bonds, so a formally empty shell has one too.", "In our tests against measurement (in arXiv:1505.05245 and arXiv:2007.11150), r²SCAN put the d states of Zn and Cd 1.6 to 3.2 eV too high.", "Energies are from the Fermi level, and states are counted down to −17 eV. A shell may have gaps between its marks, so its centre is a mean and needn't be a level. Weight in a distant band can pull a mark far out, and the centre too.", "Densities of states are of both spins, and are converged to about 5%, except beside narrow peaks and in dips. Those at the Fermi level are averaged over about 0.1 eV, so beside a steep edge they take in its tail.", "The rest of the states lies in shells that aren't named, such as most elements' outer s, or in no orbital, as between the atoms. Most metals' empty p shells aren't projected on, so their neighbours' counts and shares take in part of that weight.", "These states are calculated without spin–orbit coupling, which would split Hf 5d."], "values": {"filled_shells": {"Hf 5d": {"electrons_per_atom": 4.2, "centre_eV": -2.21, "lower_mark_eV": -6.4, "upper_mark_eV": -0.4}, "Ti 3d": {"electrons_per_atom": 3.4, "centre_eV": -1.46, "lower_mark_eV": -4.9, "upper_mark_eV": -0.2}, "Zn 3d": {"electrons_per_atom": 9.9, "centre_eV": -7.54, "lower_mark_eV": -8.1, "upper_mark_eV": -7.0}}, "states_at_the_fermi_level_per_eV_per_atom": 0.51, "mean_states_per_eV_per_atom_in_ranges_from_the_fermi_level": {"−1.5 to 0 eV": 0.51, "−0.3 to 0 eV": 0.45, "0 to 0.3 eV": 0.35, "0 to 1.5 eV": 0.47}, "shares_at_the_fermi_level_percent": {"Ti 3d": 42, "Hf 5d": 26, "Zn 3d": 2, "the rest": 29}, "states_at_the_fermi_level_per_eV_per_atom_of_its_element": {"Hf 5d": 1.08, "Ti 3d": 1.7, "Zn 3d": 0.017}}, "structure": {"cell": {"a": 5.683, "c": 4.315}, "sites": [["Hf", "1a", 0, 0, 0], ["Ti", "1d", "1/3", "2/3", 0.5], ["Zn", "3j", 0.5022, 0.4978, 0], ["Zn", "3k", 0.8251, 0.1749, 0.5]], "relaxed_in": "r²SCAN", "starting_structure": "a calculated one from the Alexandria database"}, "ground_state": {"method": "r²SCAN", "program": "our DFT code", "energy_above_hull_meV_per_atom": 28, "magnetic_order": "none"}, "notes_on_the_results": {"notes": ["Within 1.5 eV of the Fermi level the density of states, per eV and atom and averaged over about 0.1 eV, is highest (0.75) at the upper end of that range. Within 1.5 eV of the Fermi level it is lowest (0.29) at +0.25 eV."]}, "run_times": {"this_property": ["Our DFT code, r²SCAN single point with density of states (8 atoms, 392 k-points, 2,940-point k-mesh for the density of states): 67 s on 4 vCPUs (AMD EPYC)."]}}